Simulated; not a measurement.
{"formula": "LaSe3", "space_group": "Cmcm", "property": "orbital make-up of the electronic states", "method": {"name": "r²SCAN+rVV10, with Löwdin's projections of the states", "program": "our DFT code", "known_error": "In our tests on 61 crystals, our DFT code and VASP agreed within 0.05 eV on a centre and 1 point on a share nine times in ten, but another choice of orbitals often changes a share by 10 to 60% of itself, and typically moves a centre by 0.1 eV, or by 0.3 for an early metal's d and 0.7 for a metal's p."}, "notes": ["Our DFT code projects the states on free atoms' orbitals, made orthogonal by Löwdin's method, and our own script averages over energy, so counts and shares are approximate.", "A shell's centre is the mean energy of the middle 80% of its filled states, over all its element's atoms, and its marks are the means around their 10% and 90% points. Its count includes its share of the bonds, so a formally empty shell has one too.", "Energies are from the Fermi level, and states are counted down to −12 eV, or −17 for La 5d and Se 4p. A shell may have gaps between its marks, so its centre is a mean and needn't be a level. Weight in a distant band can pull a mark far out, and the centre too.", "Densities of states are of both spins, and are converged to about 5%, except beside narrow peaks and in dips. Those at the Fermi level are averaged over about 0.1 eV, so beside a steep edge they take in its tail.", "The rest of the states lies in shells that aren't named, such as most elements' outer s, or in no orbital, as between the atoms. Most metals' empty p shells aren't projected on, so their neighbours' counts and shares take in part of that weight.", "The d shell of La is wide enough to take in part of the neighbours' states, so its weight in the filled states and at the Fermi level can be too high.", "The f shell of La is empty in the free atom, so its count is mixed in from other states, and its weight in the filled states and at the Fermi level depends much on the projection.", "These states are calculated without spin–orbit coupling, which would split Se 4p."], "caution": "The crystal's structure or ground state is in some doubt; see the notes after the results.", "values": {"filled_shells": {"La 5d": {"electrons_per_atom": 2.0, "centre_eV": null, "lower_mark_eV": null, "upper_mark_eV": -1.1}, "La 4f": {"electrons_per_atom": 0.2, "centre_eV": -1.52, "lower_mark_eV": -4.1, "upper_mark_eV": -0.5}, "Se 4p": {"electrons_per_atom": 4.3, "centre_eV": -2.44, "lower_mark_eV": -5.2, "upper_mark_eV": -0.8}}, "states_at_the_fermi_level_per_eV_per_atom": 0.18, "mean_states_per_eV_per_atom_in_ranges_from_the_fermi_level": {"−1.5 to 0 eV": 0.73, "−0.3 to 0 eV": 0.2, "0 to 0.3 eV": 0.18, "0 to 1.5 eV": 0.18}, "shares_at_the_fermi_level_percent": {"Se 4p": 88, "La 5d": 2, "La 4f": 2, "the rest": 7}, "states_at_the_fermi_level_per_eV_per_atom_of_its_element": {"La 5d": 0.016, "La 4f": 0.015, "Se 4p": 0.21}}, "structure": {"cell": {"a": 4.017, "b": 25.146, "c": 4.028}, "sites": [["La", "4c", 0, 0.1688, 0.25], ["Se", "4c", 0, 0.2954, 0.25], ["Se", "4c", 0, 0.5699, 0.25], ["Se", "4c", 0, 0.9302, 0.25]], "relaxed_in": "r²SCAN+rVV10", "starting_structure": "a calculated one from the Alexandria database"}, "ground_state": {"method": "r²SCAN+rVV10", "program": "our DFT code", "energy_above_hull_meV_per_atom": 85, "magnetic_order": "none"}, "notes_on_the_results": {"notes": ["Part of La 5d lies far down, among the s bands, which pull its lower mark down to −12.2 eV, and can pull its centre too, which comes out at −3.35 eV, so neither is given as a value.", "Within 1.5 eV of the Fermi level the density of states, per eV and atom and averaged over about 0.1 eV, is highest (1.36) at −1.25 eV. It stays above half of that from −2.83 to −0.78 eV, which reaches beyond those 1.5 eV. Within 1.5 eV of the Fermi level it is lowest (0.18) at the Fermi level.", "The remaining notes are on the crystal's structure and ground state.", "Learned potentials relaxed some other structures of this formula and put them higher, and DFT didn't calculate them, so one may still be lower."]}, "run_times": {"this_property": ["Our DFT code, r²SCAN+rVV10 single point with density of states (8 atoms, 9×9×9 k-mesh, 4,624-point k-mesh for the density of states): 48 s on 16 vCPUs (AMD EPYC)."]}}